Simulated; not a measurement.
{"formula": "Mg5Ga4Ge", "space_group": "P4/mmm", "property": "Bader charges", "method": {"name": "r²SCAN, with Bader's analysis of the density", "program": "our DFT code", "known_error": "In our tests on over 100 crystals, our DFT code's and VASP's mean charges of an element differed by 0.01 e in the median, and by about 0.3 e at most, in perchlorates, where our DFT code's match a calculation with all the electrons."}, "notes": ["A Bader charge is not an oxidation state: in a salt it's usually smaller, and in an alloy it also counts how the atoms share the space.", "Our own script averages the atoms' charges, and gives any maximum of the density on a bond between two like atoms of a non-metal or metalloid to those atoms.", "Electrons between the atoms, as in an electride, count as an atom's unless the density has a maximum there."], "values": {"mean_charges_e": {"Mg": 1.53, "Ga": -1.53, "Ge": -1.56}, "mean_basin_volumes_Å3": {"Mg": 6.7, "Ga": 30.4, "Ge": 30.4}}, "structure": {"cell": {"a": 3.056, "c": 19.834}, "sites": [["Mg", "1a", 0, 0, 0], ["Mg", "2g", 0, 0, 0.2006], ["Mg", "2g", 0, 0, 0.4007], ["Ga", "2h", 0.5, 0.5, 0.1002], ["Ga", "2h", 0.5, 0.5, 0.3007], ["Ge", "1d", 0.5, 0.5, 0.5]], "relaxed_in": "r²SCAN", "starting_structure": "a calculated one from the Alexandria database"}, "ground_state": {"method": "r²SCAN", "program": "our DFT code", "energy_above_hull_meV_per_atom": 111, "magnetic_order": "none"}, "repeats": [{"of": "Bader's analysis", "report": ["The program critic2 divided VASP's r²SCAN density of our DFT code's structure among the atoms by Bader's method.", "Bader charges, in e, as each element's mean: Mg +1.48, Ga −1.48 and Ge −1.51."]}], "run_times": {"this_property": ["Our DFT code, r²SCAN single point with Bader charges (10 atoms, 512 k-points): 21 s on 4 vCPUs (AMD EPYC)."]}}